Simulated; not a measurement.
{"material": "amorphous Sc₀.₅Ti₀.₅O₁.₂₇N₀.₃₂ on monolayer WS₂", "family": "amorphous insulators on monolayer channels", "design": {"channel": "WS2", "host": "Ti", "guest": "Sc", "share": 0.5, "nitrogen": 0.2}, "what": "band alignment of amorphous Sc₀.₅Ti₀.₅O₁.₂₇N₀.₃₂ and monolayer WS₂, as the mean of 16 stacks", "method": "A stack is periodic, with one perfect trigonal prismatic sheet of 12 formula units between the two faces of a film of the insulator. The film was melted and quenched alone by the learned potential PET-MAD, with every mass set to 25 u, and four hydrogens on each face, which extra anions balance (two H₂O in an oxide). Restraints kept it within 21 Å, the anions apart, and each hydrogen on an anion near its face. That potential, with D3's dispersion, laid the sheet on the film and set the stack's height. Then r²SCAN+rVV10 relaxed its atoms for up to about eight steps at Γ, and r²SCAN at one other k-point lined up the sheet and the film's middle by the potentials at their atoms. The insulator's edges are medians over 6 cells of the glass alone, which PET-MAD quenched and r²SCAN relaxed. They are from PBE0 with 1/ε∞ of exact exchange, in one snapshot of PET-MAD's zero-point and 300 K vibrations. The sheet is cut from the 2H crystal, as r²SCAN+rVV10 relaxes that. Its edges are the free sheet's in HSE06, each moved as spin–orbit coupling moves r²SCAN's. The code is our DFT code, but for the crystal, the spin–orbit shifts and the glass's ε∞, which are VASP's. The optical permittivity is from r²SCAN in VASP.", "check_against_measurements": {"summary": "This method failed its check, against 20 barriers for holes by photoemission on MoS₂ and WS₂ of one or more layers. A change of insulator was 1.31 eV off (root mean square), where 0.5 was allowed and predicting no change gives 1.28. The values were 1.0 eV off, and the worst, one each of TiO₂ and ZnO, 2.5 eV. Three changes of channel on silica were 0.95 eV off, against 0.57. Six conduction edges by internal photoemission were from 0.4 eV too low to 1.4 eV too high. These figures are from before hydrogen was tethered to the anions in the melt. The channel's gap, which the barrier for electrons subtracts, is unchecked, as are the density, the permittivity and the bonds.", "properties": {}}, "caveats": ["The barriers rest on the dipoles of the film's faces, which the potential and the assumed amount of hydrogen set, and the standard errors leave that out. The potential feels no long-range field, and nothing keeps a film unpolarised. So a stack's barriers are for the film's middle, between faces whose own can differ by 2 eV. An insulator that is grown on a sheet may meet it quite differently, and its screening of the sheet's gap isn't included.", "A stack has a gap if r²SCAN gives it over 0.3 eV at its one k-point. The others are averaged in, and the mean is unsound if they are the majority.", "By our own rule, a cell is partly crystallised if its cations' strongest Bragg peak is over half a perfect crystal's. Glassy ones have 0.15 to 0.4 of it, and some lie between.", "The hybrid's gaps of these glasses can miss those of real films by about 2 eV either way. Silica's is 9.9 eV against a measured 8.9 (Afanas'ev and Stesmans, 2000).", "The quick quench leaves defects in some films, such as molecules of water, or silicon with under four anions."], "percent_of_stacks_with_a_gap": 100.0, "channel_gap_ev": 2.09, "values": {"electron_barrier_ev": 0.72, "hole_barrier_ev": 1.196, "insulator_gap_ev": 4.006, "density_g_cm3": 3.667, "optical_permittivity": 5.221}, "standard_errors_of_sampling": {"electron_barrier_ev": 0.066, "hole_barrier_ev": 0.078, "insulator_gap_ev": 0.069, "density_g_cm3": 0.047, "optical_permittivity": 0.06}, "standard_deviation_between_stacks_ev": 0.236, "with_the_glass_edges_from": {"r2scan": {"electron_barrier_ev": 0.123, "hole_barrier_ev": 0.619}, "hse06": {"electron_barrier_ev": 0.615, "hole_barrier_ev": 1.123}, "dielectric_dependent_pbe0_at_rest": {"electron_barrier_ev": 0.761, "hole_barrier_ev": 1.224}}, "partly_crystallised_but_counted_with_the_rest": {"stacks": "0 of 16", "cells_of_the_glass": "0 of 6"}, "estimate_for_four_sheets": {"how": "No such stack was calculated. Four free sheets' edges are placed by the potentials at their outermost sheet's atoms, in the monolayer's line-up. They are from a 6×6 k-mesh, which can widen the gap by about 0.1 eV.", "electron_barrier_ev": 0.755, "hole_barrier_ev": 1.577, "channel_gap_ev": 1.674}, "definitions": "The barrier for holes is the channel's valence edge less the insulator's, and that for electrons is the insulator's conduction edge less the channel's. By our own rule, the glass's valence edge passes over one filled level for every 20 anions, which in oxides usually puts it 0.2 to 0.7 eV under the highest, and with nitrogen can put it further. Its conduction edge passes over up to as many empty levels that are spread over fewer than ten atoms.", "run_times": ["r²SCAN and HSE06 on the channel in our DFT code, 2 runs (3 to 12 atoms): 22 to 28 s each on 16 vCPUs (AMD EPYC, Intel Xeon).", "melt, quench and vibrations of the glass with PET-MAD, 6 runs (109 atoms): 969 to 2,517 s each on 4 vCPUs (AMD EPYC, Intel Xeon).", "r²SCAN relaxation of the glass in our DFT code, 6 runs (109 atoms): 212 to 484 s each on 16 vCPUs (AMD EPYC).", "levels of the glass in our DFT code, once with HSE06 and twice with dielectric-dependent PBE0, 6 runs (109 atoms): 294 to 658 s each on 16 vCPUs (AMD EPYC, Intel Xeon).", "melt and quench of the film with PET-MAD, 16 runs (131 atoms): 797 to 1,098 s each on 4 vCPUs (Intel Xeon).", "relaxation of the sheet on the film with PET-MAD and D3, 16 runs (167 atoms): 340 to 648 s each on 4 vCPUs (AMD EPYC, Intel Xeon).", "r²SCAN+rVV10 relaxation of the stack in our DFT code, 16 runs (167 atoms): 54 to 185 s each on 16 vCPUs (AMD EPYC, Intel Xeon)."]}